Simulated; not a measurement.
{"formula": "Ba2Pt6SiAs", "space_group": "R-3m", "property": "optical response and colour of a metal", "method": {"name": "r²SCAN", "program": "dft", "known_error": "In our tests on 21 metals, its reflectance near 633 nm missed the measured one by 4 percentage points in the median, but by 19 to 28 in copper, TiN and AuAl₂, and in an earlier test by 38 in VN."}, "notes": ["The spectrum is that of independent particles, without local fields or spin–orbit coupling. The free electrons' damping isn't calculated, but taken as 0.1 eV. The transitions between bands are smeared by 0.1 eV, and their lifetimes, which would smooth peaks and dips, are left out.", "A reflectance is a flat surface's at normal incidence, and the colour is that of its mirror reflection in daylight. They and ε are means over polarisations. The film is free-standing and has that mean ε, and the sunlight is AM1.5G. The sphere is far smaller than the wavelength, and a value for a range is a mean over photon energy.", "The lowest plasmon is taken as the first energy at which ε₁ rises through zero with an ε₂ under 2, or under 5 if that zero is sharp. The strongest peak of energy loss can lie far higher. Over 8 eV ε₁ often grazes zero, so the plasmon can be many eV wide, and another zero could have counted. Its energy hasn't been tested against measurement."], "structure": {"cell": {"a": 6.709, "c": 16.377}, "sites": [["Ba", "6c", 0, 0, 0.2888], ["Pt", "18h", 0.135, 0.865, 0.1137], ["Si", "3a", 0, 0, 0], ["As", "3b", 0, 0, 0.5]], "relaxed_in": "r²SCAN", "starting_structure": "a calculated one from the Alexandria database"}, "values": {"unscreened_plasma_energy_of_free_electrons_eV": 3.54, "least_unscreened_plasma_energy_over_polarisations_eV": 2.19, "polarisation_of_plasmon_and_onset": "across c", "lowest_plasmon_eV": 11.15, "interband_onset_eV": null, "reflectance_percent": {"450 nm": 48, "550 nm": 47, "633 nm": 46, "650 nm": 47}, "permittivity_at_633_nm": {"ε1": 4.2, "ε2": 16}, "interband_ε2": {"0.5 eV": 50, "0.75 eV": 40, "1 eV": 22, "1.25 eV": 14, "1.5 eV": 13, "2 eV": 15, "3 eV": 13, "5 eV": 5.9}, "colour_CIELAB": {"L*": 74, "a*": 0, "b*": -1, "C*": 1}, "sunlight_absorbed_by_an_opaque_piece_percent": 48, "daylight_through_a_10_nm_film_percent": 29, "width_of_hyperbolic_range_eV": 0.0, "absorption_of_a_small_sphere_in_water_um2_per_um3": {"400 to 700 nm": 16, "700 to 1350 nm": 6.6}, "mean_interband_ε2_from_800_to_2500_nm": 26}, "ground_state": {"method": "r²SCAN", "program": "dft", "energy_above_hull_meV_per_atom": 47, "magnetic_order": "none"}, "notes_on_the_results": {"notes": ["The free electrons' plasma energy is 3.54 eV (4.1 across c and 2.2 along c). The plasmon is given for light polarised across c, where the crystal conducts best. That polarisation's ε₁ first rises through zero at 1.71 eV, but with an ε₂ of 14 that is too damped to count as a plasmon. The lowest zero that is sharp, or has little loss, is the plasmon at 11.15 eV.", "Up to 8 eV, the mean ε₂ of the transitions between bands has a local peak of 49 at 0.6 eV. For light polarised across c, the ε₂ of the transitions between bands is already over 1 at 0.3 eV, the lowest energy that is looked at, so no onset is given. A clear window, in which it stays under 1 just above the plasmon, is looked for only where the plasmon lies under 5 eV.", "At 633 nm, depending on the polarisation, it reflects 46% across c and 48% along c, a contrast of 2 points.", "The absorption of a small sphere of it in water has no strong, clear peak between 0.5 and 5 eV, but rises to 54 μm² per μm³ by 5 eV. The sphere's plasmon needs ε₁ near −3.5 and a small ε₂.", "From 0.37 eV to 1.70 eV, ε₁ is negative for one polarisation and positive for another, and that is the widest of several such stretches. But to count as hyperbolic it has to be larger in size than ε₂ in both, and no such range is 0.05 eV wide. Within that stretch it comes nearest at 1.04 eV, where ε is −18 + 27i across c and 6.9 + 9.9i along c."]}, "run_times": {"this_property": ["r²SCAN single point with independent-particle optics (10 atoms, 7×7×7 k-mesh, 176 bands, k·p interpolation between the k-points): 2.0 min on 4 vCPUs (AMD EPYC)."]}}